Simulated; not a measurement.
{"material": "amorphous Al₅₉Hf₄₁ oxynitride with 26% N", "family": "amorphous high-κ oxides", "design": {"base": "Al", "second": "Hf", "second_percent": 41, "third": null, "third_percent": 0, "fourth": null, "fourth_percent": 0, "nitrogen": 26}, "nominal_atomic_percent": {"Al": 23.52, "Hf": 16.34, "N": 15.64, "O": 44.5}, "method": "One cell of this glass, which learned potentials quenched from the melt and DFT then relaxed. One cell's values scatter about the glass's. Springs kept the hot anions from pairing. So fast a quench leaves more disorder than a real glass has, and the composition may really crystallise or unmix. VASP then calculated the cells in r²SCAN+rVV10 at one k-point, without spin. A cell counts as relaxed if no force is over 0.15 eV/Å. A learned potential proposes how the ions follow a strain or a field, and directions in which it slides are pinned. That can leave one cell's modulus a fifth too high. The moduli are Voigt's averages, an upper bound. Neighbours are counted within 1.32 times the cation's usual distance to its three nearest anions, and their means are over the cations. The mean bond length averages each kind of bond's median. The formation energy is from the elements' crystals and molecules, whose runs had their own cutoff and k-meshes, with no correction. The electrons' responses are plain r²SCAN's. The spectrum is of independent electrons on a finer mesh, with the empty bands raised by HSE06's shift. Tauc's line is fitted where α is 30,000 to 200,000 per cm, and no gap is given where it ends well below the cells' lowest transitions. The index is at 633 nm, from ε∞ in a finite field, with that spectrum's dispersion.", "check_against_measurements": {"summary": "Against measurements on dense films and bulk glasses of oxides and oxynitrides, this method's mean error, and its root-mean-square error in a change, were: density 1% low and 5% (45 cases); Young's modulus 18% low and 21% (29 cases); index 1% high and 3% (34 cases); dielectric constant κ 3% low and 37% (76 cases); Tauc gap 13% low and 23% (31 cases, and 1 with no value). Over amorphous materials of all sorts, they were 1% high and 2% for 50 bond lengths, and 1% high and 13% for 53 coordination numbers. No formation energy or thermal conductivity was compared.", "properties": {"density": {"bar": "met", "least_change_taken_as_resolved": "12%"}, "Young's modulus": {"bar": "missed, with an error in a change of 21% (23% among films), against a bar of 11% and 64% for predicting no change", "least_change_taken_as_resolved": "26%"}, "refractive index": {"bar": "missed, with an error in a change of 4.1% among films, against a bar of 3.5% and 19% for predicting no change", "least_change_taken_as_resolved": "7%"}, "dielectric constant κ": {"bar": "missed, with an error in a change of 37% (45% among films), against a bar of 15% and 90% for predicting no change", "least_change_taken_as_resolved": "57%"}, "Tauc gap": {"bar": "missed, with an error in a change of 23%, against a bar of 9% and 39% for predicting no change", "least_change_taken_as_resolved": "26%"}, "mean bond length": {"bar": "missed, with an error in a change of 2.7% among films, against a bar of 2% and 22% for predicting no change", "least_change_taken_as_resolved": "4%"}, "mean coordination number": {"bar": "missed, with an error in a change of 13% (15% among films), against a bar of 10% and 69% for predicting no change", "least_change_taken_as_resolved": "17%"}}}, "atoms_in_the_cell": {"Al": 24, "Hf": 16, "N": 16, "O": 44}, "density_g_per_cm3": 6.157, "youngs_modulus_gpa": 152.834, "mean_coordination": 4.925, "mean_bond_length_angstrom": 1.959, "formation_energy_ev_per_atom": -2.865, "bulk_modulus_gpa": 135.383, "shear_modulus_gpa": 58.251, "failures": [], "structure_from_the_learned_potential": {"cubic_cell_side_angstrom": 10.625, "positions_angstrom": {"Al": [[1.92, 2.698, 8.387], [2.179, 0.584, 2.972], [4.376, 3.924, 9.829], [8.322, 8.364, 5.366], [4.992, 2.16, 7.163], [10.572, 0.098, 5.258], [9.969, 2.612, 3.334], [0.115, 7.232, 5.217], [8.471, 5.138, 4.547], [1.321, 0.529, 10.48], [6.419, 0.099, 5.521], [1.519, 3.62, 0.84], [4.4, 6.911, 8.897], [8.316, 6.419, 9.597], [10.327, 2.952, 6.262], [2.328, 8.263, 10.258], [8.951, 5.599, 7.153], [6.745, 8.817, 9.579], [2.322, 5.622, 3.647], [6.102, 5.042, 7.139], [2.48, 7.559, 6.919], [7.332, 3.79, 9.4], [5.287, 8.144, 6.687], [4.249, 2.473, 1.894]], "Hf": [[3.844, 10.22, 8.17], [8.265, 0.88, 7.502], [7.805, 7.359, 2.087], [5.034, 6.477, 1.297], [3.276, 9.549, 5.136], [0.243, 6.279, 1.641], [5.412, 6.577, 4.274], [7.223, 3.827, 1.742], [8.192, 10.594, 2.744], [1.245, 5.493, 8.604], [2.591, 2.736, 5.138], [6.425, 1.146, 10.281], [6.501, 2.958, 4.672], [9.596, 2.196, 10.548], [9.789, 8.821, 10.436], [4.766, 9.551, 1.701]], "N": [[3.762, 7.602, 5.471], [1.103, 2.279, 9.979], [10.077, 1.197, 6.62], [2.577, 7.151, 8.75], [6.747, 1.729, 6.385], [5.759, 8.056, 2.653], [5.129, 8.62, 8.561], [4.843, 10.129, 6.22], [9.019, 6.656, 5.634], [6.476, 4.948, 5.273], [6.576, 5.636, 2.381], [5.989, 3.273, 0.002], [8.146, 2.198, 9.084], [0.84, 7.954, 0.571], [7.5, 5.301, 8.324], [8.312, 3.418, 3.564]], "O": [[1.537, 4.81, 2.286], [8.271, 8.726, 3.611], [0.853, 3.711, 7.381], [3.349, 3.446, 0.725], [2.943, 1.813, 7.207], [10.614, 2.809, 1.699], [2.945, 2.17, 3.152], [1.101, 6.591, 6.565], [9.741, 0.791, 3.684], [4.596, 5.677, 10.112], [5.614, 3.039, 2.834], [9.925, 6.026, 8.58], [3.876, 6.07, 2.938], [2.334, 9.364, 6.951], [5.037, 6.394, 7.347], [4.567, 2.557, 5.418], [3.481, 10.023, 3.184], [1.663, 0.373, 4.683], [3.819, 8.132, 0.619], [10.31, 8.971, 5.339], [0.497, 2.951, 4.646], [10.213, 0.127, 10.105], [6.524, 7.829, 5.49], [1.435, 0.253, 1.527], [7.853, 9.892, 6.15], [7.3, 10.41, 8.927], [9.143, 6.749, 0.536], [8.596, 9.231, 1.267], [0.866, 5.094, 10.573], [8.407, 8.146, 9.077], [8.035, 1.409, 1.19], [2.736, 4.617, 4.991], [2.448, 10.002, 9.698], [6.246, 9.823, 0.383], [6.592, 0.485, 3.8], [4.929, 1.179, 8.758], [2.858, 4.128, 8.841], [9.084, 4.16, 6.109], [5.313, 3.699, 8.019], [9.198, 6.065, 2.972], [4.746, 0.964, 1.156], [1.055, 6.874, 3.727], [6.714, 7.217, 0.048], [8.565, 4.089, 0.188]]}}, "structure_relaxed_by_dft": {"cubic_cell_side_angstrom": 10.612, "positions_angstrom": {"Al": [[1.919, 2.683, 8.374], [2.188, 0.582, 2.976], [4.374, 3.919, 9.814], [8.301, 8.358, 5.356], [5.01, 2.158, 7.162], [10.565, 0.102, 5.247], [9.961, 2.605, 3.327], [0.107, 7.225, 5.208], [8.453, 5.132, 4.545], [1.304, 0.521, 10.479], [6.418, 0.101, 5.518], [1.515, 3.614, 0.84], [4.394, 6.918, 8.885], [8.299, 6.384, 9.605], [10.32, 2.957, 6.251], [2.322, 8.254, 10.25], [8.941, 5.608, 7.147], [6.731, 8.797, 9.564], [2.309, 5.59, 3.64], [6.088, 5.04, 7.12], [2.464, 7.552, 6.907], [7.304, 3.799, 9.378], [5.277, 8.15, 6.686], [4.253, 2.472, 1.888]], "Hf": [[3.813, 10.237, 8.151], [8.274, 0.871, 7.506], [7.794, 7.363, 2.085], [5.014, 6.446, 1.287], [3.272, 9.535, 5.125], [0.243, 6.272, 1.643], [5.376, 6.568, 4.278], [7.239, 3.828, 1.746], [8.19, 10.581, 2.73], [1.246, 5.48, 8.595], [2.595, 2.703, 5.135], [6.424, 1.14, 10.281], [6.499, 2.936, 4.66], [9.592, 2.209, 10.515], [9.766, 8.794, 10.391], [4.759, 9.53, 1.689]], "N": [[3.752, 7.591, 5.472], [1.109, 2.274, 9.973], [10.092, 1.198, 6.625], [2.565, 7.155, 8.738], [6.748, 1.726, 6.394], [5.756, 8.043, 2.653], [5.104, 8.632, 8.551], [4.842, 10.112, 6.211], [8.995, 6.656, 5.623], [6.475, 4.941, 5.258], [6.554, 5.634, 2.384], [5.983, 3.283, 0.011], [8.127, 2.21, 9.07], [0.832, 7.944, 0.574], [7.488, 5.299, 8.304], [8.306, 3.406, 3.567]], "O": [[1.527, 4.784, 2.284], [8.254, 8.733, 3.607], [0.858, 3.706, 7.373], [3.345, 3.445, 0.728], [2.952, 1.77, 7.219], [10.582, 2.814, 1.686], [2.964, 2.162, 3.153], [1.089, 6.575, 6.557], [9.735, 0.784, 3.681], [4.579, 5.674, 10.084], [5.618, 3.038, 2.824], [9.914, 6.009, 8.582], [3.853, 6.063, 2.93], [2.318, 9.358, 6.933], [5.041, 6.4, 7.34], [4.568, 2.547, 5.424], [3.489, 10.014, 3.182], [1.667, 0.388, 4.682], [3.811, 8.108, 0.619], [10.305, 8.965, 5.321], [0.503, 2.947, 4.634], [10.187, 0.13, 10.093], [6.507, 7.828, 5.477], [1.421, 0.263, 1.539], [7.854, 9.883, 6.153], [7.32, 10.393, 8.943], [9.141, 6.765, 0.536], [8.595, 9.224, 1.253], [0.865, 5.078, 10.559], [8.38, 8.112, 9.045], [8.03, 1.426, 1.185], [2.749, 4.591, 4.982], [2.437, 9.996, 9.688], [6.243, 9.8, 0.386], [6.609, 0.52, 3.808], [4.948, 1.171, 8.744], [2.856, 4.114, 8.828], [9.087, 4.168, 6.105], [5.313, 3.697, 8.018], [9.161, 6.038, 2.964], [4.755, 0.965, 1.149], [1.038, 6.841, 3.717], [6.7, 7.198, 0.047], [8.544, 4.134, 0.159]]}}, "run_times": ["melt and quench on the learned potential PET-MAD-S 1.6 (with VASP's single points, to correct its pressure), 6 runs (98 to 103 atoms): 3,254 to 13,029 s each on 4 vCPUs (AMD EPYC, Intel Xeon).", "r²SCAN+rVV10 relaxation in VASP, 6 runs (98 to 103 atoms): 322 to 605 s each on 16 vCPUs (AMD EPYC, Intel Xeon).", "r²SCAN response to a field in VASP, 4 runs (98 to 103 atoms): 940 to 1,638 s each on 16 vCPUs (AMD EPYC).", "r²SCAN+rVV10 force constants in VASP, 4 runs (98 to 103 atoms): 590 to 740 s each on 16 vCPUs (AMD EPYC).", "r²SCAN+rVV10 elastic constants in VASP, 6 runs (98 to 103 atoms): 585 to 1,064 s each on 16 vCPUs (AMD EPYC, Intel Xeon).", "HSE06 levels in VASP, 4 runs (98 to 103 atoms): 189 to 213 s each on 16 vCPUs (AMD EPYC).", "r²SCAN optical spectrum in VASP, 4 runs (98 to 103 atoms): 570 to 863 s each on 16 vCPUs (AMD EPYC)."]}